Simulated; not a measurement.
{"formula": "Li4TiIrO6", "space_group": "C2", "property": "electric field gradients and quadrupole couplings", "method": {"name": "r²SCAN", "program": "dft", "known_error": "These runs use the DFT code's usual PAW data, as the ground state did."}, "notes": ["The gradients are for atoms at rest. Vzz is the tensor's principal value of largest size. A coupling is the size of eQVzz/h, for the isotope's tabulated quadrupole moment Q (Stone, IAEA, INDC(NDS)-0833, 2021). A site's number counts its element's sites in the structure's order.", "Spin–orbit coupling is left out, which can move the gradients at and beside Ir. In our tests it moved some heavy elements' by next to nothing, and Bi's in Bi₂Se₃ by over half.", "The gradient at Ir depends on how its open d shell is filled, which spin–orbit coupling, left out here, can change. In our tests on four salts of Fe with nearly degenerate d orbitals, the splittings were mostly 1.6 to 3 times too large.", "The remaining notes are on the crystal's structure and ground state.", "The magnetic orders were compared without spin–orbit coupling, which is strong on Ir, and can change which is lowest.", "r²SCAN can choose the wrong magnetic order, or give one to a crystal that really has none."], "caution": "The crystal's structure or ground state is in some doubt; see the notes after the results.", "values": {"sites": {"Li1": {"Vzz_1e21_V_per_m2": 0.06, "asymmetry": 0.78, "isotope": "7Li", "quadrupole_coupling_size_MHz": 0.058, "highest_NQR_line_MHz": 0.032}, "Li2": {"Vzz_1e21_V_per_m2": 0.029, "asymmetry": 0.74, "isotope": "7Li", "quadrupole_coupling_size_MHz": 0.028, "highest_NQR_line_MHz": 0.015}, "Li3": {"Vzz_1e21_V_per_m2": -0.071, "asymmetry": 0.45, "isotope": "7Li", "quadrupole_coupling_size_MHz": 0.069, "highest_NQR_line_MHz": 0.036}, "Li4": {"Vzz_1e21_V_per_m2": -0.061, "asymmetry": 0.75, "isotope": "7Li", "quadrupole_coupling_size_MHz": 0.059, "highest_NQR_line_MHz": 0.032}, "Ti": {"Vzz_1e21_V_per_m2": 2.04, "asymmetry": 0.37, "isotope": "49Ti", "quadrupole_coupling_size_MHz": 12.2, "highest_NQR_line_MHz": 2.58}, "Ir": {"Vzz_1e21_V_per_m2": -24.4, "asymmetry": 0.18, "Vzz_axis": "towards a neighbouring O", "isotope": "191Ir", "quadrupole_coupling_size_MHz": 482, "highest_NQR_line_MHz": 242}, "O1": {"Vzz_1e21_V_per_m2": 9.17, "asymmetry": 0.16, "isotope": "17O", "quadrupole_coupling_size_MHz": 5.68, "highest_NQR_line_MHz": 1.69}, "O2": {"Vzz_1e21_V_per_m2": 9.35, "asymmetry": 0.12, "isotope": "17O", "quadrupole_coupling_size_MHz": 5.79, "highest_NQR_line_MHz": 1.73}, "O3": {"Vzz_1e21_V_per_m2": 7.76, "asymmetry": 0.61, "isotope": "17O", "quadrupole_coupling_size_MHz": 4.8, "highest_NQR_line_MHz": 1.36}}}, "structure": {"cell": {"a": 5.036, "b": 8.716, "c": 5.118, "beta": 109.04}, "sites": [["Li", "2a", 0, 0, 0], ["Li", "2a", 0, 0.3186, 0], ["Li", "2a", 0, 0.6568, 0], ["Li", "2b", 0, 0.1593, 0.5], ["Ti", "2b", 0, 0.8232, 0.5], ["Ir", "2b", 0, 0.4933, 0.5], ["O", "4c", 0.2347, 0.6627, 0.7395], ["O", "4c", 0.243, 0.8292, 0.2682], ["O", "4c", 0.2479, 0.9845, 0.7317]], "relaxed_in": "r²SCAN", "starting_structure": "a calculated one from the Open Quantum Materials Database"}, "ground_state": {"method": "r²SCAN", "program": "dft", "energy_above_hull_meV_per_atom": 27, "magnetic_order": "ferromagnetic", "kind_of_order_is_decided_in_this_method": false}, "notes_on_the_results": {"notes": ["By Löwdin's projections in the DFT code, Ir's d orbitals hold 7.06 electrons, and dxy + dx²−y² − (dxz + dyz)/2 − dz² is −0.50, with z along the axis of Vzz. These counts move charge from anions to cations, so they compare only between sites with like neighbours, and to about 0.03 electron. A positive imbalance makes Vzz more positive, but uneven p orbitals, which aren't counted, often outweigh it.", "The gradient at Ir is less sure than the known error says.", "The gradients are those of the magnetic state, whose order, uneven filling of the orbitals or slight distortion can give a site a gradient or an asymmetry that the structure's symmetry forbids. Where it makes a site's atoms differ, the largest is given. Vzz runs from +7.40 to +9.17 at O1 and from +7.88 to +9.35 at O2. An NQR line leaves out the hyperfine field of that order, which would split it.", "The remaining notes are on the crystal's structure and ground state.", "The magnetic order is undecided, since an order that lay near or below parallel spins in rougher runs has no final run on this structure.", "A distortion to a lower symmetry strains the crystal by up to 0.4% and shifts atoms by up to 0.06 Å, which is averaged out in the structure that is given.", "Without a U, the gap in r²SCAN of a compound with moments on an open d shell can be several times too narrow.", "We don't give the band gap with spin–orbit coupling, which is in doubt."]}, "run_times": {"this_property": ["r²SCAN single point with electric field gradients (24 atoms, 420 k-points, spin-polarised): 2.2 min on 16 vCPUs (Intel Xeon).", "r²SCAN single point (24 atoms, 420 k-points, spin-polarised): 4.5 min on 16 vCPUs (Intel Xeon).", "Together these used 1.8 vCPU-hours."]}}